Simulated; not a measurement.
{"formula": "TaFe2Ni9", "space_group": "P4/mmm", "property": "plasma frequency and Fermi velocity", "method": {"name": "r²SCAN", "program": "The DFT code and BoltzTraP2 26.3.1", "known_error": "In our tests on 28 metals, its plasma frequencies missed the measured ones by 13% in the median and were mostly too high, most of all in the magnets Fe and FeSn, at 1.7 and 2.6 times the measured."}, "notes": ["BoltzTraP2 interpolated the bands from 9139 irreducible k-points. The sums over the Fermi surface are at 300 K, without spin–orbit coupling. The plasma frequency is Drude's, unscreened. All electrons are taken to have one mean free path λ, which isn't calculated. Correlations that make electrons heavier are left out.", "These are the figures of the magnetic order that is given, and can change much with that order.", "The remaining notes are on the crystal's structure and ground state.", "r²SCAN puts the magnetic metals Cr, Fe and Co too low in energy beside many of their compounds, so one that has been made can seem unstable, most of all where that element is among its competing phases.", "r²SCAN can give a metal moments that are too large, or that the real one lacks, and can choose the wrong order."], "caution": "The crystal's structure or ground state is in some doubt; see the notes after the results.", "values": {"plasma_frequency_eV": 2.6, "rms_fermi_velocity_1e5_m_per_s": 2.43, "resistivity_times_mean_free_path_1e-16_ohm_m2": 23.0, "lowest_plasma_frequency_eV": 1.4, "highest_plasma_frequency_eV": 3.02, "resistivity_times_mean_free_path_along_best_axis_1e-16_ohm_m2": 16.1, "resistivity_times_mean_free_path_along_worst_axis_1e-16_ohm_m2": 155}, "structure": {"cell": {"a": 3.564, "c": 10.631}, "sites": [["Ta", "1a", 0, 0, 0], ["Fe", "2g", 0, 0, 0.3398], ["Ni", "1c", 0.5, 0.5, 0], ["Ni", "2e", 0, 0.5, 0.5], ["Ni", "2h", 0.5, 0.5, 0.3362], ["Ni", "4i", 0, 0.5, 0.1728]], "relaxed_in": "r²SCAN", "starting_structure": "a calculated one from the Alexandria database"}, "ground_state": {"method": "r²SCAN", "program": "dft", "energy_above_hull_meV_per_atom": 25, "magnetic_order": "antiferromagnetic", "kind_of_order_is_decided_in_this_method": false}, "notes_on_the_results": {"notes": ["The plasma frequency is 3.02 eV in the ab plane and 1.40 along c, with a root mean square of 2.60. On their own k-mesh, these sums have 0.49 states per eV and atom at the Fermi level.", "The resistivity times λ is 16.1 × 10⁻¹⁶ Ω m² in the ab plane and 155 along c, with a harmonic mean of 23.0.", "The remaining notes are on the crystal's structure and ground state.", "The magnetic order is undecided, since the lowest states are too close to rank with confidence."]}, "run_times": {"this_property": ["r²SCAN single point with band energies, 88 runs (24 atoms, 392 k-points, spin-polarised): from 51 s (bands at 45 k-points) to 4.8 min (bands at 195 k-points) on 16 vCPUs, summing to 2.7 h.", "BoltzTraP2, band interpolation and Boltzmann transport, 5 runs (24 atoms, 34 bands): from 11 s (45 irreducible k-points) to 29 s (1,273 irreducible k-points) on 4 vCPUs (AMD EPYC), summing to 87 s.", "BoltzTraP2, band interpolation and Boltzmann transport, 2 runs (24 atoms, 34 bands): 82 s (3,510 irreducible k-points) and 7.0 min (9,139 irreducible k-points) on 32 vCPUs.", "Together these used 47 vCPU-hours."]}}